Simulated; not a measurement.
{"formula": "Ca3CoAl4O10", "space_group": "Pca2_1", "property": "relaxed structure and formation energy", "method": {"name": "r²SCAN+U (U = 2.3 eV on Co)", "program": "dft", "known_error": "On oxides and halides with a U in our tests, it missed measured formation enthalpies by 0.03 eV per atom and volumes by 1% on average. Its competing phases and elements may have used any of our builds. Put on one zero, their energies agreed within 0.13 meV per atom in nine of ten, but about one magnetic run in fifty ended in another state."}, "notes": ["A learned potential took the relaxation's first steps, and DFT finished it. No distortion of lower symmetry was looked for, except any that an order of spins or orbitals brings, so the crystal may be unstable against one.", "The hull is built from a list of measured and predicted phases of these elements, in the same method. Most of those were relaxed by a learned potential and then loosely by DFT, which in a few left the potential's cell as it was.", "The energies of the metals with a U, and of O₂, F₂ and Cl₂, each have a shift that is fitted to measured formation enthalpies.", "A label such as Ca1 counts that element's sites, in the structure's order.", "The formation energy is relative to fcc Ca, Co's fitted energy, fcc Al and O₂'s fitted energy.", "Our list of phases has no other structure of this formula, so none was compared.", "In our tests on oxides, the gap in r²SCAN with a U missed measured ones by 0.5 eV on average, and was about as often too wide as too narrow.", "r²SCAN+U can choose the wrong magnetic order, or give one to a crystal that really has none."], "caution": "Some of these results are doubtful; see the notes after them.", "values": {"formation_energy_eV_per_atom": -3.153, "energy_above_hull_meV_per_atom": 10, "band_gap_eV": 3.13, "gap_is_direct": true, "least_direct_gap_eV": 3.13, "density_g_per_cm3": 3.23, "volume_Å3_per_atom": 12.76, "magnetic_order": "ferromagnetic", "kind_of_order_is_decided_in_this_method": false, "net_moment_μB_per_formula_unit": 3.0, "dimensions_of_bonding": 3, "is_polar": true, "nearest_neighbours_Å": {"Al–O": 1.73, "Co–O": 1.93, "Ca–O": 2.31}, "neighbours": {"Ca1 and Ca2": "6 O at 2.31 to 2.52 Å [more O from 3.24 Å]", "Ca3": "8 O at 2.34 to 3.07 Å and 1 Al at 3.04 Å", "Co": "4 O at 1.93 to 1.97 Å [CoO₄, with angles of 97 to 123°]", "Al1, Al2, Al3 and Al4": "4 O at 1.73 to 1.79 Å [AlO₄ tetrahedron, angles 101 to 119°]", "O1, O5 and O8": "1 Al at 1.74 to 1.76 Å, 1 Co at 1.93 to 1.96 Å (Al–O–Co 114 to 172°) and 2 Ca at 2.31 to 2.61 Å", "O2": "2 Al at 1.75 and 1.76 Å (124° apart), 1 Co at 1.97 Å and 1 Ca at 2.86 Å", "O3, O7, O9 and O10": "2 Al at 1.74 to 1.78 Å (118 to 140° apart) and 2 Ca at 2.37 to 2.66 Å", "O4": "2 Al at 1.75 and 1.79 Å (122° apart) and 2 Ca at 2.44 and 3.07 Å", "O6": "1 Al at 1.73 Å and 3 Ca (1 at 2.34, 1 at 2.36 and 1 at 2.41 Å)"}, "shortest_distances_of_other_pairs_Å": {"Ca–Co": 2.93, "Ca–Al": 2.94, "Al–Al": 3.04, "Co–Al": 3.1, "Ca–Ca": 3.54}, "lowest_mixture_of_other_formulas": [{"formula": "Ca2Al2O5", "space_group": "Ima2", "share_of_atoms": 0.5, "formation_energy_eV_per_atom": -3.39, "structure_is_from": "the Materials Project"}, {"formula": "CoAl2O4", "space_group": "Fd-3m", "share_of_atoms": 0.389, "formation_energy_eV_per_atom": -2.834, "structure_is_from": "the Materials Project"}, {"formula": "CaO", "space_group": "Fm-3m", "share_of_atoms": 0.111, "formation_energy_eV_per_atom": -3.293, "structure_is_from": "the Materials Project"}], "energy_above_that_mixture_meV_per_atom": 10}, "structure": {"cell": {"a": 16.785, "b": 5.123, "c": 10.681}, "sites": [["Ca", "4a", 0.1066, 0.213, 0], ["Ca", "4a", 0.1099, 0.2125, 0.3515], ["Ca", "4a", 0.2087, 0.2312, 0.6609], ["Co", "4a", 0.0794, 0.6486, 0.523], ["Al", "4a", 0.0302, 0.1384, 0.6752], ["Al", "4a", 0.0754, 0.638, 0.8215], ["Al", "4a", 0.1642, 0.7668, 0.1716], ["Al", "4a", 0.2479, 0.707, 0.9205], ["O", "4a", 0.0055, 0.5138, 0.9257], ["O", "4a", 0.0555, 0.4711, 0.682], ["O", "4a", 0.0713, 0.9319, 0.172], ["O", "4a", 0.0718, 0.979, 0.8087], ["O", "4a", 0.0869, 0.0204, 0.5486], ["O", "4a", 0.1656, 0.43, 0.1716], ["O", "4a", 0.1698, 0.5123, 0.8608], ["O", "4a", 0.1818, 0.4885, 0.4805], ["O", "4a", 0.2115, 0.9142, 0.0404], ["O", "4a", 0.2139, 0.9106, 0.3009]], "relaxed_in": "r²SCAN+U (U = 2.3 eV on Co)", "before_relaxation": {"source": "a calculated one from the Materials Project", "space_group": "Pca2_1", "cell": {"a": 16.942, "b": 5.178, "c": 10.787}, "sites": [["Ca", "4a", 0.1071, 0.2049, 0], ["Ca", "4a", 0.1102, 0.2008, 0.3525], ["Ca", "4a", 0.2091, 0.2218, 0.6617], ["Co", "4a", 0.0789, 0.6404, 0.5231], ["Al", "4a", 0.0299, 0.1344, 0.6751], ["Al", "4a", 0.0762, 0.6324, 0.8214], ["Al", "4a", 0.164, 0.7557, 0.1717], ["Al", "4a", 0.2482, 0.6945, 0.9198], ["O", "4a", 0.0073, 0.5148, 0.9277], ["O", "4a", 0.056, 0.4652, 0.6822], ["O", "4a", 0.0719, 0.9262, 0.1735], ["O", "4a", 0.0732, 0.9737, 0.8069], ["O", "4a", 0.0838, 0.0115, 0.5466], ["O", "4a", 0.1662, 0.4191, 0.1723], ["O", "4a", 0.1703, 0.5005, 0.8591], ["O", "4a", 0.181, 0.4784, 0.4806], ["O", "4a", 0.2109, 0.9004, 0.0397], ["O", "4a", 0.2137, 0.8997, 0.3011]]}}, "notes_on_the_results": {"notes": ["Another state ties with parallel spins, which are shown by convention.", "The lowest orders that were compared lie within 1 meV per magnetic atom of each other, so in this method the crystal would order only below about 10 K, if at all, unless other pairs of spins couple more strongly.", "Through its 6 O, Ca1 shares edges with 3 Ca and 2 Al, and corners with 1 Ca (Ca–O–Ca 174°), 1 Co and 6 Al. Through its 6 O, Ca2 shares edges with 3 Ca, 1 Co and 1 Al, and corners with 1 Ca (Ca–O–Ca 174°), 1 Co and 6 Al. Through its 8 O, Ca3 shares a face with 1 Al, edges with 4 Ca, 1 Co and 2 Al, and corners with 1 Co and 6 Al. Through its 4 O, Co shares edges with 2 Ca, and corners with 3 Ca and 5 Al. Through its 4 O, each Al shares a face with 0 to 1 Ca, edges with 0 to 3 Ca, and corners with 3 to 8 Ca, 0 to 2 Co and 3 Al (Al–O–Al 118 to 140°).", "The relaxed crystal is itself among the listed phases, one from the Materials Project, and the Materials Project or the COD lists a sample in its space group.", "The magnetic order is undecided, since the lowest states are too close to rank with confidence.", "The gap depends on the order: in r²SCAN+U and on the same k-points, another state, with opposed spins and no net moment, has a gap that is 0.17 eV wider.", "Occupations of the d shells' natural orbitals, out of 1 for each spin, with U = 2.3 eV on Co: Co, majority 1.00 × 2, 0.99 × 3 and minority 0.99 × 2, 0.12, 0.10 × 2.", "The electrons with a U may settle in several states, and this is the lowest that a search found in this cell.", "The band gap is direct, at Γ. Both edges of the gap belong to the minority spin."]}, "run_times": {"relaxation_and_ground_state": ["The learned potential PET-OMat, first guess at the structure, which DFT may not use (72 atoms): 24 s on 4 vCPUs (AMD EPYC).", "r²SCAN+U single point, 15 runs: from 27 s (72 atoms, 12 k-points, light settings) to 2.8 min (72 atoms, 12 k-points, spin-polarised) on 16 vCPUs, summing to 16 min.", "r²SCAN+U single point, 4 runs (72 atoms, spin-polarised): from 45 s (6 k-points, light settings) to 5.1 min (12 k-points) on 4 vCPUs, summing to 9.3 min.", "r²SCAN+U single point, 2 runs (spin-polarised): 6 s (72 atoms, 48 k-points) and 8 s (144 atoms, 24 k-points) on one H100 GPU.", "r²SCAN+U search for the lowest filling of the orbitals (72 atoms, 4 k-points, spin-polarised, light settings): 2.5 min on 16 vCPUs (AMD EPYC).", "r²SCAN+U search for the lowest filling of the orbitals (72 atoms, 4 k-points, spin-polarised, light settings): 7.2 min on 4 vCPUs (AMD EPYC 7R43).", "r²SCAN+U relaxation (72 atoms, 12 k-points, spin-polarised, 5 steps): 4.3 min on 4 vCPUs (Intel Xeon 6975P-C).", "r²SCAN+U single point with band energies, 2 runs (72 atoms, 48 k-points, spin-polarised): 6 s (bands at 4 k-points) and 9 s (bands at 39 k-points) on one H100 GPU.", "Together these used 6.4 vCPU-hours and 30 s of an H100."]}}